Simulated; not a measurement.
{"formula": "Ba8CuGa2", "space_group": "C2/m", "property": "relaxed structure and formation energy", "method": {"name": "r²SCAN", "program": "dft", "known_error": "On alloys and other crystals with few anions or none in our tests, it missed measured formation enthalpies by 0.05 eV per atom and volumes by 1.5% on average. Its competing phases and elements may have used any of our builds. Put on one zero, their energies agreed within 0.13 meV per atom in nine of ten, but about one magnetic run in fifty ended in another state."}, "notes": ["A learned potential took the relaxation's first steps, and DFT finished it. No distortion of lower symmetry was looked for, except any that an order of spins or orbitals brings, so the crystal may be unstable against one.", "The hull is built from a list of measured and predicted phases of these elements, in the same method. Most of those were relaxed by a learned potential and then loosely by DFT, which in a few left the potential's cell as it was.", "In our tests the cohesive energies of 22 transition metals missed by 0.4 eV per atom on average, and a compound carries its elements' errors in proportion.", "The states at the Fermi level are averaged over about 0.1 eV.", "A label such as Ba1 counts that element's sites, in the structure's order.", "The formation energy is relative to bcc Ba, fcc Cu and α-Ga.", "Our list of phases has no other structure of this formula, so none was compared."], "caution": "Some of these results are doubtful; see the notes after them.", "structure": {"cell": {"a": 21.366, "b": 5.693, "c": 8.072, "beta": 103.43}, "sites": [["Ba", "4i", 0.0936, 0, 0.4339], ["Ba", "4i", 0.1645, 0, 0.9662], ["Ba", "4i", 0.2872, 0, 0.6796], ["Ba", "4i", 0.4588, 0, 0.1943], ["Cu", "2a", 0, 0, 0], ["Ga", "4i", 0.3092, 0, 0.2775]], "relaxed_in": "r²SCAN", "before_relaxation": {"source": "a calculated one from the Alexandria database", "space_group": "C2/m", "cell": {"a": 21.242, "b": 5.778, "c": 8.095, "beta": 105.03}, "sites": [["Ba", "4i", 0.0948, 0, 0.4332], ["Ba", "4i", 0.1645, 0, 0.9641], ["Ba", "4i", 0.2906, 0, 0.6827], ["Ba", "4i", 0.463, 0, 0.1991], ["Cu", "2a", 0, 0, 0], ["Ga", "4i", 0.3117, 0, 0.2827]]}}, "values": {"formation_energy_eV_per_atom": -0.155, "energy_above_hull_meV_per_atom": 34, "cohesive_energy_eV_per_atom": 2.51, "band_gap_eV": 0.0, "states_at_fermi_level_per_eV_per_atom": 0.63, "unenhanced_sommerfeld_coefficient_mJ_per_K2_per_mol_of_atoms": 1.48, "density_g_per_cm3": 4.53, "volume_Å3_per_atom": 43.41, "magnetic_order": "antiferromagnetic", "kind_of_order_is_decided_in_this_method": true, "net_moment_μB_per_formula_unit": 0.0, "dimensions_of_bonding": 3, "is_polar": false, "nearest_neighbours_Å": {"Ba–Ga": 3.39, "Ba–Cu": 3.46}, "neighbours": {"Ba1": "1 Cu at 3.61 Å, 2 Ga at 3.95 Å and 10 Ba at 4.06 to 4.46 Å", "Ba2": "3 Ga (1 at 3.50 and 2 at 3.58 Å), 1 Cu at 3.59 Å and 7 Ba at 3.88 to 4.38 Å", "Ba3": "3 Ga (1 at 3.39 and 2 at 3.58 Å) and 8 Ba at 3.88 to 4.15 Å", "Ba4": "1 Ga at 3.42 Å, 2 Cu at 3.46 Å and 7 Ba at 3.89 to 4.46 Å", "Cu": "8 Ba (4 at 3.46, 2 at 3.59 and 2 at 3.61 Å) [cube]", "Ga": "9 Ba at 3.39 to 3.95 Å"}, "energy_above_that_mixture_meV_per_atom": 34}, "notes_on_the_results": {"notes": ["Only some starts reach its moments, and DFT often gives such a metal moments that the real one lacks, so this one's may not be real."]}, "run_times": {"relaxation_and_ground_state": ["The learned potential PET-MAD, first guess at the structure, which DFT may not use (11 atoms): 21 s on 4 vCPUs (AMD EPYC).", "r²SCAN single point, 2 runs (11 atoms): 13 s (80 k-points, light settings) and 52 s (24 k-points, spin-polarised) on 4 vCPUs.", "r²SCAN single point, 9 runs (spin-polarised, light settings): from 15 s (11 atoms, 80 k-points) to 1.9 min (22 atoms, 50 k-points) on 16 vCPUs, summing to 7.5 min.", "r²SCAN relaxation, 7 runs: from 16 s (11 atoms, 200 k-points, 2 steps) to 3.8 min (22 atoms, 100 k-points, spin-polarised, 4 steps) on 16 vCPUs (AMD EPYC), summing to 13 min.", "r²SCAN single point with band energies (22 atoms, 100 k-points, bands at 88 k-points, spin-polarised): 6.0 min on 16 vCPUs (Intel Xeon).", "Together these used 7.2 vCPU-hours."]}}